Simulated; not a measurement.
{"formula": "Tl2PtS2", "space_group": "Pbam", "property": "refractive index and optical absorption", "method": {"name": "r²SCAN by independent particles, moved to HSE06's gap, without excitons, local fields, phonons or spin–orbit coupling", "program": "dft", "known_error": "In our tests on 54 crystals with direct gaps over 1.2 eV, it missed the refractive index measured below the gap by 3% on average, while Abbe numbers were about a quarter too high, and absorption near the edge was often only half the measured."}, "notes": ["If p, d or f levels of Tl and Pt form a band edge, spin–orbit coupling mixes them, which can brighten a weak or forbidden transition, though not one that parity forbids, and can shrink the spread between polarisations.", "The onsets share the error of HSE06's gap. In our tests on nine compounds of Pd, Pt or Ir without moments, none an oxide, fluoride or chloride, HSE06 missed the measured gap by 0.3 eV on average, either way.", "Coordinates of k are in the reciprocal axes of the conventional cell.", "The remaining notes are on the crystal's structure and ground state.", "With spin–orbit coupling a gap in r²SCAN is usually too narrow, so it needn't be nearer the real one than the gap without."], "caution": "Some of these results are doubtful; see the notes after them.", "values": {"refractive_index_at_long_wavelengths": 3.5, "electronic_permittivity": 12.2, "refractive_index_at_589_nm": 4.37, "refractive_index_at_589_nm_by_polarisation": {"along a": 4.06, "along b": 3.93, "along c": 5.04}, "birefringence_at_long_wavelengths": 0.363, "birefringence_at_589_nm": 1.106, "abbe_number": null, "onset_of_direct_absorption_at_1_per_μm_eV": 1.35, "onset_above_band_gap_eV": 0.87, "onset_of_direct_absorption_at_10_per_μm_eV": 1.8, "direct_absorption_at_589_nm_per_μm": 28, "efficiency_of_an_ideal_solar_cell_0.5_μm_thick_by_direct_absorption_percent": 6.3}, "structure": {"cell": {"a": 6.107, "b": 11.181, "c": 3.562}, "sites": [["Tl", "4g", 0.0982, 0.344, 0], ["Pt", "2a", 0, 0, 0], ["S", "4h", 0.1652, 0.1062, 0.5]], "relaxed_in": "r²SCAN", "starting_structure": "a calculated one from the Alexandria database"}, "ground_state": {"method": "r²SCAN", "program": "dft", "energy_above_hull_meV_per_atom": 29, "magnetic_order": "none"}, "notes_on_the_results": {"notes": ["Every transition is moved up by 0.46 eV, which makes the least direct gap 1.32 eV, as in HSE06. The band gap in HSE06 is 0.49 eV, and without phonons nothing is absorbed between the two.", "The transition across r²SCAN's least direct gap, at a point near k = (0.07, 0, 0.5), is weak: its Kane energy 2|p|²/m is 0.29 eV, as a mean over polarisations (0.87 along a, 0.00 along b and 0.00 along c). The first transition at that point whose mean Kane energy is 1 eV or more lies 1.39 eV higher.", "Some polarisation reaches 1 per μm at 1.32 eV, and at 1.70 eV all of them do, a spread of 0.38 eV. By axis, it is first reached at 1.32 eV along a, 1.64 eV along b and 1.70 eV along c.", "Up to 8 eV, the mean ε₂, smoothed by 0.1 eV, has a peak of 16 at 3.5 eV.", "Light of 589 nm lies above the direct gap, so the index there is the real part of a complex one, which we haven't tested and which can change fast with the wavelength. The mean index doesn't rise from 656 nm to 486, where it is 4.52 and 3.85, so it has no Abbe number.", "Sunlight (AM1.5G) offers 66.8 mA/cm² above the band gap of 0.49 eV, of which a film 500 nm thick on a mirror, with no reflection at its front, absorbs 32.3 by direct transitions. With only the radiative loss of a perfect absorber with that gap, a film's efficiency would be 6.3%. With so indirect a gap a real film also absorbs with a phonon's help, as silicon does, and could be far more efficient.", "Spin–orbit coupling, which is left out, narrows the least direct gap by 0.20 eV, and may move the onsets by as much. A solar cell's efficiency could be far from this one.", "The remaining notes are on the crystal's structure and ground state.", "Without spin–orbit coupling, a narrow gap in r²SCAN of a compound of Sb, Te, Hg or Tl can be too wide as well as too narrow."]}, "run_times": {"this_property": ["HSE06 single point with band energies (10 atoms, 64 k-points, bands at 9 k-points): 14 s on 16 vCPUs (AMD EPYC).", "HSE06 single point (10 atoms, 64 k-points): 82 s on 16 vCPUs (Intel Xeon).", "r²SCAN single point with independent-particle optics (10 atoms, 150 k-points, 75-point k-mesh for the optics, 111 bands, k·p interpolation between the k-points): 1.7 min on 4 vCPUs (Intel Xeon).", "r²SCAN single point with independent-particle optics (10 atoms, 150 k-points, 1 k-point for the optics, 26 empty bands): 23 s on 4 vCPUs (Intel Xeon).", "Together these used 34 vCPU-minutes."]}}